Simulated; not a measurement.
{"formula": "Mg5Ag3In", "space_group": "P6_3/mcm", "property": "plasma frequency and Fermi velocity", "method": {"name": "r²SCAN", "program": "The DFT code and BoltzTraP2 26.3.1", "known_error": "In our tests on 28 metals, its plasma frequencies missed the measured ones by 13% in the median and were mostly too high, most of all in the magnets Fe and FeSn, at 1.7 and 2.6 times the measured."}, "notes": ["BoltzTraP2 interpolated the bands from 2300 irreducible k-points. The sums over the Fermi surface are at 300 K, without spin–orbit coupling. The plasma frequency is Drude's, unscreened. All electrons are taken to have one mean free path λ, which isn't calculated. Correlations that make electrons heavier are left out."], "values": {"plasma_frequency_eV": 5.93, "rms_fermi_velocity_1e5_m_per_s": 10.3, "resistivity_times_mean_free_path_1e-16_ohm_m2": 15.5, "lowest_plasma_frequency_eV": 5.8, "highest_plasma_frequency_eV": 6.19, "resistivity_times_mean_free_path_along_best_axis_1e-16_ohm_m2": 13.9, "resistivity_times_mean_free_path_along_worst_axis_1e-16_ohm_m2": 16.6}, "structure": {"cell": {"a": 8.308, "c": 5.919}, "sites": [["Mg", "4d", "1/3", "2/3", 0], ["Mg", "6g", 0.3287, 0, 0.25], ["Ag", "6g", 0.6556, 0, 0.25], ["In", "2b", 0, 0, 0]], "relaxed_in": "r²SCAN", "starting_structure": "a calculated one from the Alexandria database"}, "ground_state": {"method": "r²SCAN", "program": "dft", "energy_above_hull_meV_per_atom": 64, "magnetic_order": "none"}, "notes_on_the_results": {"notes": ["The plasma frequency is 5.80 eV in the ab plane and 6.19 along c, with a root mean square of 5.93. On their own k-mesh, these sums have 0.25 states per eV and atom at the Fermi level.", "The resistivity times λ is 16.6 × 10⁻¹⁶ Ω m² in the ab plane and 13.9 along c, with a harmonic mean of 15.5."]}, "run_times": {"this_property": ["r²SCAN single point with band energies, 13 runs (18 atoms, 175 k-points): from 12 s (bands at 60 k-points) to 52 s (bands at 767 k-points) on 16 vCPUs (Intel Xeon), summing to 6.9 min.", "BoltzTraP2, band interpolation and Boltzmann transport, 6 runs (18 atoms, 8 bands): from 10 s (35 irreducible k-points) to 50 s (2,300 irreducible k-points) on 4 vCPUs (AMD EPYC), summing to 1.8 min.", "Together these used 2.0 vCPU-hours."]}}